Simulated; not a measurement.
{"formula": "Ca2Pt2GaGe3", "space_group": "Cm", "property": "electric field gradients and quadrupole couplings", "method": {"name": "r²SCAN", "program": "dft", "known_error": "These runs use's own PAW data, which differ from the ground state's."}, "notes": ["The gradients are for atoms at rest. Vzz is the tensor's principal value of largest size. A coupling is the size of eQVzz/h, for the isotope's tabulated quadrupole moment Q (Stone, IAEA, INDC(NDS)-0833, 2021). A site's number counts its element's sites in the structure's order.", "Spin–orbit coupling is left out, which can move the gradients at and beside Pt. In our tests it moved some heavy elements' by next to nothing, and Bi's in Bi₂Se₃ by over half."], "caution": "Some of these results are doubtful; see the notes after them.", "values": {"sites": {"Ca1": {"Vzz_1e21_V_per_m2": -1.82, "asymmetry": 0.98, "isotope": "43Ca", "quadrupole_coupling_size_MHz": 1.79, "highest_NQR_line_MHz": 0.345}, "Ca2": {"Vzz_1e21_V_per_m2": -2.3, "asymmetry": 0.74, "isotope": "43Ca", "quadrupole_coupling_size_MHz": 2.27, "highest_NQR_line_MHz": 0.458}, "Pt1": {"Vzz_1e21_V_per_m2": -8.66, "asymmetry": 0.26, "Vzz_axis": "along b"}, "Pt2": {"Vzz_1e21_V_per_m2": -12.2, "asymmetry": 0.5, "Vzz_axis": "along b"}, "Ga": {"Vzz_1e21_V_per_m2": 6.91, "asymmetry": 0.18, "isotope": "69Ga", "quadrupole_coupling_size_MHz": 28.6, "highest_NQR_line_MHz": 14.3}, "Ge1": {"Vzz_1e21_V_per_m2": 9.39, "asymmetry": 0.44, "isotope": "73Ge", "quadrupole_coupling_size_MHz": 44.5, "highest_NQR_line_MHz": 7.3}, "Ge2": {"Vzz_1e21_V_per_m2": 7.97, "asymmetry": 0.72, "isotope": "73Ge", "quadrupole_coupling_size_MHz": 37.8, "highest_NQR_line_MHz": 6.02}, "Ge3": {"Vzz_1e21_V_per_m2": 5.11, "asymmetry": 0.71, "isotope": "73Ge", "quadrupole_coupling_size_MHz": 24.2, "highest_NQR_line_MHz": 3.86}}}, "structure": {"cell": {"a": 10.488, "b": 4.279, "c": 6.776, "beta": 91.13}, "sites": [["Ca", "2a", 0, 0, 0], ["Ca", "2a", 0.1562, 0, 0.4993], ["Pt", "2a", 0.2802, 0, 0.9968], ["Pt", "2a", 0.8763, 0, 0.5056], ["Ga", "2a", 0.4362, 0, 0.3037], ["Ge", "2a", 0.4418, 0, 0.6998], ["Ge", "2a", 0.7143, 0, 0.8004], ["Ge", "2a", 0.7194, 0, 0.2007]], "relaxed_in": "r²SCAN", "starting_structure": "a calculated one from the Open Quantum Materials Database"}, "ground_state": {"method": "r²SCAN", "program": "dft", "energy_above_hull_meV_per_atom": 54, "magnetic_order": "none"}, "notes_on_the_results": {"notes": ["By Löwdin's projections in the DFT code, Pt1's d orbitals hold 8.97 electrons, and dxy + dx²−y² − (dxz + dyz)/2 − dz² is +0.02, with z along the axis of Vzz; Pt2's d orbitals hold 8.98 electrons, and dxy + dx²−y² − (dxz + dyz)/2 − dz² is −0.01, with z along the axis of Vzz. These counts move charge from anions to cations, so they compare only between sites with like neighbours, and to about 0.03 electron. A positive imbalance makes Vzz more positive, but uneven p orbitals, which aren't counted, often outweigh it.", "The gradient at Pt1 and Pt2 is what is left of large parts that cancel.", "At Ca1, Ca2, Ga, Ge1, Ge2 and Ge3, a coarser mesh of k-points may change the gradient by up to a quarter, or by 0.04 × 10²¹ V/m² where it is small.", "We haven't compared a gradient at Pt1 and Pt2 with measurement, so the known error doesn't cover it.", "Where the asymmetry is near 1, Vzz's sign and axis say little."]}, "run_times": {"this_property": ["r²SCAN single point with electric field gradients (8 atoms, 2,560 k-points): 1.8 min on 16 vCPUs (Intel Xeon).", "r²SCAN single point with electric field gradients on a coarser k-mesh as a check (8 atoms, 1,296 k-points): 77 s on 4 vCPUs (Intel Xeon).", "r²SCAN single point (8 atoms, 576 k-points): 24 s on 16 vCPUs (AMD EPYC).", "Together these used 40 vCPU-minutes."]}}